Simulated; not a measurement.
{"material": "amorphous Ge₃₉Sb₂₁Se₂₄S₁₆", "family": "infrared chalcogenide glasses", "design": {"base": "Ge", "second": "Se", "second_percent": 24, "third": "S", "third_percent": 16, "fourth": "Sb", "fourth_percent": 21}, "nominal_atomic_percent": {"Ge": 39.0, "S": 16.0, "Sb": 21.0, "Se": 24.0}, "method": "One cell of this glass, which learned potentials quenched from the melt and DFT then relaxed. One cell's values scatter about the glass's. The melts were cooled under a load, which was chosen to bring six trial glasses near their measured densities. So fast a quench leaves more disorder than a real glass has, and the composition may really crystallise or unmix. VASP then calculated the cells in r²SCAN+rVV10 at one k-point, without spin. A cell counts as relaxed if no force is over 0.15 eV/Å. A learned potential proposes how the ions follow a strain or a field, and directions in which it slides are pinned. That can leave one cell's modulus a fifth too high. The moduli are Voigt's averages, an upper bound. Neighbours are counted within 0.4 Å of the sum of their covalent radii but not across four-membered rings, and their means are over the atoms. The mean bond length averages each kind of bond's median. The formation energy is from the elements' crystals and molecules, whose runs had their own cutoff and k-meshes, with no correction. The electrons' responses are plain r²SCAN's. The spectrum is of independent electrons on a finer mesh, with the empty bands raised by HSE06's shift. Tauc's line is fitted where α is 100,000 to 400,000 per cm. The index is at 1550 nm, from that spectrum alone. The index leaves out the defects' absorption, below the Tauc gap or under 0.25 eV in r²SCAN. A nearly gapless cell's index can be a fifth from the others'.", "check_against_measurements": {"summary": "Against measurements on chalcogenide films and glasses, this method's mean error, and its root-mean-square error in a change, were: density 3% low and 4% (32 cases, and 1 with no value); Young's modulus 14% low and 20% (32 cases); index 7% high and 11% (18 cases); dielectric constant κ 4% high and 24% (8 cases, and 2 with no value); Tauc gap 22% low and 29% (27 cases). Over amorphous materials of all sorts, they were 1% high and 2% for 50 bond lengths, and 1% high and 13% for 53 coordination numbers. Between like materials the Tauc gap did no better than predicting no change. There were too few cases to judge dielectric constant κ. No formation energy or thermal conductivity was compared.", "properties": {"density": {"bar": "met", "least_change_taken_as_resolved": "10%"}, "Young's modulus": {"bar": "missed, with an error in a change of 20%, against a bar of 13% and 44% for predicting no change", "least_change_taken_as_resolved": "22%"}, "refractive index": {"bar": "missed, with an error in a change of 11%, against a bar of 3.5% and 22% for predicting no change", "least_change_taken_as_resolved": "13%"}, "mean bond length": {"bar": "missed, with an error in a change of 2.7% among films, against a bar of 2% and 22% for predicting no change", "least_change_taken_as_resolved": "4%"}, "mean coordination number": {"bar": "missed, with an error in a change of 13% (15% among films), against a bar of 10% and 69% for predicting no change", "least_change_taken_as_resolved": "17%"}}, "failed": {"Tauc gap, between like materials": "an error in a change of 29%, against a bar of 9% and 24% for predicting no change"}}, "atoms_in_the_cell": {"Ge": 38, "S": 16, "Sb": 20, "Se": 23}, "density_g_per_cm3": 4.808, "youngs_modulus_gpa": 34.152, "mean_coordination": 2.99, "mean_bond_length_angstrom": 2.514, "formation_energy_ev_per_atom": -0.081, "refractive_index": 4.13, "tauc_gap_ev": 0.524, "bulk_modulus_gpa": 24.364, "shear_modulus_gpa": 13.484, "hse06_gap_between_levels_at_gamma_ev": 0.681, "failures": ["It gave no response to a field. Its Born charges missed their sum rule by over 0.1 e an atom, as a stalled run's can, and it is left out."], "structure_from_the_learned_potential": {"cubic_cell_side_angstrom": 13.738, "positions_angstrom": {"Ge": [[13.0, 9.954, 9.258], [8.644, 5.876, 4.156], [11.636, 6.298, 2.039], [3.71, 0.513, 8.281], [8.308, 13.029, 11.886], [1.496, 4.139, 9.038], [3.292, 4.489, 10.793], [6.37, 11.52, 2.468], [12.125, 2.428, 9.914], [11.104, 4.737, 7.358], [1.559, 1.754, 8.253], [5.768, 10.518, 0.238], [9.611, 5.662, 12.934], [12.252, 12.453, 13.267], [1.344, 12.616, 10.993], [8.67, 8.502, 0.667], [12.659, 10.888, 3.534], [12.978, 6.482, 7.631], [0.144, 7.646, 9.646], [2.728, 9.446, 13.022], [12.293, 8.083, 0.495], [6.4, 1.263, 3.927], [3.443, 8.984, 2.667], [12.59, 5.67, 4.219], [13.038, 0.269, 4.965], [1.297, 5.649, 13.549], [5.951, 0.244, 6.18], [10.475, 12.623, 8.69], [2.703, 3.134, 4.688], [9.491, 2.231, 2.508], [0.407, 2.696, 2.083], [5.771, 6.692, 5.67], [10.716, 13.133, 11.287], [11.938, 10.521, 1.128], [0.993, 4.616, 3.5], [12.059, 1.551, 2.948], [12.114, 12.5, 6.75], [2.626, 12.257, 1.56]], "S": [[6.591, 7.933, 7.279], [9.086, 5.731, 7.522], [8.607, 1.035, 4.226], [4.194, 11.246, 3.186], [4.679, 8.528, 0.555], [7.913, 4.256, 2.539], [3.019, 6.249, 12.155], [9.772, 7.428, 2.589], [0.554, 12.407, 3.929], [10.389, 7.877, 12.847], [6.585, 4.624, 5.851], [0.127, 7.484, 12.798], [3.885, 11.636, 13.273], [1.065, 5.233, 7.108], [10.894, 2.573, 8.074], [13.58, 10.893, 11.286]], "Sb": [[2.858, 2.22, 12.188], [5.657, 3.857, 3.698], [11.843, 7.82, 5.566], [9.185, 6.946, 9.657], [5.585, 10.898, 9.587], [7.303, 0.801, 9.869], [7.028, 5.844, 13.464], [5.665, 0.433, 1.459], [2.752, 7.912, 8.69], [4.678, 3.081, 0.45], [7.424, 10.448, 11.863], [8.148, 1.119, 0.249], [7.535, 9.796, 4.229], [6.828, 3.121, 12.31], [6.41, 6.978, 10.823], [7.829, 12.542, 7.845], [2.879, 9.063, 5.989], [0.305, 3.156, 13.186], [5.61, 10.081, 6.465], [4.74, 13.451, 10.599]], "Se": [[11.111, 4.452, 0.597], [2.458, 1.629, 2.756], [13.716, 8.802, 4.112], [6.508, 7.452, 3.503], [13.586, 0.547, 9.405], [3.468, 6.558, 5.512], [11.057, 4.008, 5.013], [10.607, 10.232, 9.047], [3.786, 12.831, 6.352], [3.161, 10.024, 10.152], [10.863, 11.289, 5.054], [9.526, 10.73, 1.164], [5.427, 4.766, 9.769], [0.71, 2.033, 6.002], [2.193, 6.08, 2.0], [1.444, 10.004, 1.486], [9.878, 4.738, 10.8], [0.279, 11.219, 7.466], [0.655, 13.519, 13.217], [10.906, 1.756, 11.819], [13.243, 4.495, 10.312], [5.186, 2.175, 7.426], [11.236, 13.527, 1.566]]}}, "structure_relaxed_by_dft": {"cubic_cell_side_angstrom": 13.748, "positions_angstrom": {"Ge": [[13.043, 9.99, 9.243], [8.641, 5.92, 4.103], [11.62, 6.327, 2.017], [3.609, 0.472, 8.245], [8.204, 13.017, 11.864], [1.517, 4.191, 9.021], [3.348, 4.484, 10.764], [6.493, 11.53, 2.525], [12.114, 2.475, 9.945], [11.08, 4.813, 7.36], [1.515, 1.777, 8.274], [5.845, 10.499, 0.299], [9.668, 5.674, 12.939], [12.281, 12.44, 13.248], [1.356, 12.647, 11.022], [8.697, 8.571, 0.499], [12.674, 10.956, 3.551], [12.914, 6.582, 7.677], [0.091, 7.702, 9.738], [2.797, 9.466, 13.061], [12.342, 8.106, 0.526], [6.341, 1.168, 3.863], [3.435, 8.969, 2.724], [12.572, 5.675, 4.186], [13.052, 0.313, 4.977], [1.337, 5.602, 13.569], [5.82, 0.175, 6.148], [10.445, 12.561, 8.739], [2.673, 3.244, 4.806], [9.461, 2.224, 2.558], [0.469, 2.653, 2.078], [5.825, 6.56, 5.716], [10.655, 13.151, 11.301], [11.96, 10.555, 1.132], [0.973, 4.615, 3.484], [12.085, 1.567, 2.942], [12.11, 12.565, 6.778], [2.774, 12.308, 1.634]], "S": [[6.558, 7.916, 7.299], [9.016, 5.738, 7.565], [8.551, 1.052, 4.272], [4.297, 11.211, 3.241], [4.736, 8.513, 0.613], [7.942, 4.239, 2.53], [3.044, 6.226, 12.14], [9.701, 7.44, 2.461], [0.568, 12.47, 3.912], [10.487, 7.873, 12.8], [6.721, 4.511, 5.856], [0.238, 7.52, 12.908], [3.988, 11.639, 13.324], [1.004, 5.346, 7.121], [10.952, 2.638, 8.06], [13.58, 10.926, 11.295]], "Sb": [[2.966, 2.22, 12.208], [5.721, 3.806, 3.681], [11.785, 7.817, 5.531], [9.148, 6.986, 9.678], [5.622, 10.851, 9.606], [7.241, 0.873, 9.845], [7.05, 5.87, 13.471], [5.663, 0.44, 1.342], [2.651, 7.928, 8.705], [4.703, 3.133, 0.525], [7.419, 10.382, 11.861], [8.216, 1.106, 0.224], [7.552, 9.666, 4.21], [6.879, 3.14, 12.38], [6.395, 7.043, 10.86], [7.802, 12.568, 7.935], [2.88, 8.907, 5.935], [0.369, 3.063, 13.187], [5.58, 10.016, 6.372], [4.719, 13.429, 10.552]], "Se": [[11.146, 4.443, 0.604], [2.538, 1.68, 2.876], [13.683, 8.825, 4.109], [6.47, 7.35, 3.493], [13.534, 0.587, 9.447], [3.513, 6.386, 5.566], [11.046, 4.006, 5.022], [10.646, 10.187, 9.067], [3.608, 12.807, 6.314], [3.097, 10.107, 10.058], [10.849, 11.357, 5.043], [9.569, 10.784, 1.067], [5.491, 4.82, 9.743], [0.646, 2.102, 6.03], [2.266, 6.021, 2.013], [1.498, 10.088, 1.494], [9.828, 4.75, 10.781], [0.282, 11.267, 7.45], [0.687, 13.463, 13.29], [10.821, 1.773, 11.805], [13.291, 4.515, 10.353], [5.057, 2.162, 7.378], [11.223, 13.585, 1.519]]}}, "run_times": ["melt and quench on a learned NEP in LAMMPS, and an anneal on PET-MAD-S 1.6, 6 runs (97 to 103 atoms): 1,068 to 1,661 s each on 4 vCPUs (AMD EPYC).", "r²SCAN+rVV10 relaxation in VASP, 6 runs (97 to 103 atoms): 311 to 1,408 s each on 16 vCPUs (AMD EPYC, Intel Xeon).", "r²SCAN response to a field in VASP, 4 runs (97 to 103 atoms): 3,297 to 5,682 s each on 16 vCPUs (AMD EPYC).", "r²SCAN+rVV10 elastic constants in VASP, 6 runs (97 to 103 atoms): 854 to 2,780 s each on 16 vCPUs (AMD EPYC).", "HSE06 levels in VASP, 4 runs (97 to 103 atoms): 176 to 284 s each on 16 vCPUs (AMD EPYC).", "r²SCAN optical spectrum in VASP, 4 runs (97 to 103 atoms): 530 to 977 s each on 16 vCPUs (AMD EPYC).", "r²SCAN+rVV10 force constants in VASP, 2 runs (103 atoms): 645 to 769 s each on 16 vCPUs (AMD EPYC)."]}